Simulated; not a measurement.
{"formula": "CsBaVS4", "space_group": "Pnma", "property": "band gap", "method": {"name": "HSE06, without phonons or spin–orbit coupling, but for the values that name the coupling", "program": "dft", "known_error": "We have no test on such crystals, and in our tests on other compounds of early transition metals HSE06 was usually wider than the measured gap, mostly an edge of absorption, by 0.4 to 1.0 eV."}, "notes": ["HSE06's band edges were sought on its k-mesh, at points where the ground state's bands lie at or near their edges, and where its own levels pointed to a narrower gap. So a place that symmetry doesn't fix is usually taken from those bands, and is only rough.", "Coordinates of k are in the reciprocal axes of the conventional cell."], "values": {"band_gap_eV": 2.41, "gap_type": "direct", "valence_top_at": "near k = (0, 0, 0.29)", "conduction_bottom_at": "near k = (0, 0, 0.29)", "least_direct_gap_eV": 2.41, "band_gap_with_spin_orbit_eV": 2.41}, "structure": {"cell": {"a": 11.838, "b": 6.819, "c": 10.017}, "sites": [["Cs", "4c", 0.0657, 0.25, 0.1313], ["Ba", "4c", 0.1524, 0.25, 0.5941], ["V", "4c", 0.3289, 0.25, 0.8802], ["S", "4c", 0.4203, 0.25, 0.0647], ["S", "4c", 0.4395, 0.25, 0.7103], ["S", "8d", 0.2226, -0.0021, 0.8662]], "relaxed_in": "r²SCAN+rVV10", "starting_structure": "a calculated one from the Materials Project"}, "ground_state": {"method": "r²SCAN+rVV10", "program": "dft", "energy_above_hull_meV_per_atom": 0, "band_gap_eV": 1.7, "magnetic_order": "none"}, "notes_on_the_results": {"notes": ["The valence bands are as high at the zone-boundary point k = (0, 0, 0.5), to within 0.01 eV.", "Spin–orbit coupling doesn't change the gap in r²SCAN on this structure, and so is taken not to change HSE06's."]}, "run_times": {"this_property": ["HSE06 single point with band energies (28 atoms, 12 k-points, bands at 8 k-points): 34 s on 32 vCPUs (AMD EPYC).", "r²SCAN single point (28 atoms, 12 k-points): 23 s on 4 vCPUs (AMD EPYC).", "r²SCAN single point (28 atoms, 54 k-points): 13 s on 16 vCPUs (AMD EPYC).", "r²SCAN single point with band energies, 2 runs (28 atoms, 12 k-points): 12 s (bands at 13 k-points) and 26 s (bands at 48 k-points) on 16 vCPUs (AMD EPYC).", "r²SCAN+SOC single point with band energies (28 atoms, 12 k-points, with a search for the band edges over many further k-points): 39 s on 16 vCPUs (AMD EPYC).", "Together these used 44 vCPU-minutes.", "Of these, the runs added for a study of the band edges with spin–orbit coupling (methods run: r²SCAN, r²SCAN+SOC) used 26 vCPU-minutes.", "A calculation may also rest on runs that weren't added for it."]}}